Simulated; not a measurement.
{"formula": "PbCrO4", "space_group": "P2_1/c", "property": "relaxed structure and ground state", "method": {"name": "r²SCAN", "program": "VASP 6.6.1", "in_general": "The crystal is relaxed with density functional theory in VASP, a plane-wave PAW code, using r²SCAN, a meta-GGA functional, with spin. DFT starts from a learned potential's guess (PET-MAD or PET-OMat) where that lies near the starting structure, and from the starting structure too where the guess goes far. A few collinear magnetic orders are tried wherever a moment survives, and the relaxation keeps the starting symmetry unless such an order lowers it. All this is at 0 K, for perfectly ordered crystals, without zero-point energy, spin–orbit coupling, a Hubbard U or long-range dispersion forces. VASP gives the energies, forces and stresses, and our own optimiser moves the atoms and the cell, with the stress corrected for the finite cutoff.", "caveats": ["Spin–orbit coupling, which is left out, may narrow this gap. In our tests on 186 insulators with lead, pooled over methods from PBE and r²SCAN to hybrids and G₀W₀, it took 0.3 eV off the gap in the median, and up to 1.4."]}, "structure": {"cell": {"a": 6.807, "b": 7.439, "c": 8.744, "beta": 127.17}, "sites": [["Pb", "4e", 0.1799, 0.1416, 0.2819], ["Cr", "4e", 0.3204, 0.6647, 0.2011], ["O", "4e", 0.1429, 0.656, 0.6265], ["O", "4e", 0.1942, 0.5087, 0.2489], ["O", "4e", 0.3467, 0.5996, 0.0331], ["O", "4e", 0.3985, 0.2115, 0.1129]], "relaxed_in": "r²SCAN", "starting_structure": "a measured one from the Crystallography Open Database", "before_relaxation": {"space_group": "P2_1/c", "cell": {"a": 6.799, "b": 7.438, "c": 8.727, "beta": 127.11}, "sites": [["Pb", "4e", 0.1756, 0.1455, 0.2787], ["Cr", "4e", 0.3192, 0.6636, 0.2011], ["O", "4e", 0.1355, 0.6575, 0.6245], ["O", "4e", 0.1964, 0.5042, 0.2538], ["O", "4e", 0.3437, 0.5999, 0.0295], ["O", "4e", 0.396, 0.2141, 0.1141]]}}, "values": {"volume_Å3_per_atom": 14.7, "density_g_per_cm3": 6.08, "formation_energy_eV_per_atom": -1.772, "cohesive_energy_eV_per_atom": 4.69, "band_gap_eV": 2.07, "least_direct_gap_eV": 2.15, "magnetic_order": "none"}, "measured": ["Measured at an unlisted temperature: a = 6.799 Å, b = 7.438 Å, c = 8.727 Å and β = 127.11° (Effenberger and Pertlik, Zeitschrift für Kristallographie, 1986; COD 9015975). The relaxed volume is 0.2% larger. In the measured cell, the relaxed fractional coordinates put every atom within 0.05 Å of its measured place."], "notes_on_the_results": {"notes": ["Relaxed PbCrO₄: space group P2_1/c, 24 atoms in the primitive cell, 14.70 Å³ per atom, 6.08 g/cm³", "Neighbours: Pb has 8 O at 2.51 to 2.85 Å [1 more O at 3.14 Å]. Cr has 4 O at 1.63 to 1.66 Å [CrO₄ tetrahedron, angles 105 to 112°]. O1 has 1 Cr at 1.65 Å and 2 Pb at 2.53 and 2.85 Å. O2 has 1 Cr at 1.64 Å and 2 Pb at 2.59 and 2.75 Å. O3 has 1 Cr at 1.66 Å and 2 Pb at 2.51 and 2.61 Å. O4 has 1 Cr at 1.63 Å and 2 Pb at 2.56 and 2.71 Å. The shortest Pb–Cr distance is 3.32 Å.", "Formation energy: −1.772 eV per atom, from fcc Pb (space group Fm-3m), antiferromagnetic bcc Cr (space group Im-3m) and O₂ molecules.", "Magnetism: no moments survive from a start with parallel spins.", "Band gap (r²SCAN): 2.07 eV, indirect, from a point near k = (0.45, 0, −0.29) to the zone-boundary point k = (0.5, 0, 0). At their nearest, the two edges' k-points lie 0.30 Å⁻¹ apart. The least direct gap is 2.15 eV, at a point near k = (0.48, 0.02, −0.17). Spin–orbit coupling, which is left out, may narrow this gap. In our tests on 186 insulators with lead, pooled over methods from PBE and r²SCAN to hybrids and G₀W₀, it took 0.3 eV off the gap in the median, and up to 1.4. Here k is in the reciprocal axes of the conventional cell."]}, "run_times": {"this_calculation": ["The learned potential PET-OMat, first guess at the structure, which DFT may not use (24 atoms): 9 s on 4 vCPUs (AMD EPYC).", "VASP, r²SCAN single point (24 atoms, 16 k-points, spin-polarised, light settings): 10 min on 4 vCPUs (Intel Xeon).", "The learned potential PET-OMat, finite-difference Hessian to precondition DFT's relaxation, 2 runs (24 atoms): 9 to 11 s each on 4 vCPUs (Intel Xeon).", "VASP, r²SCAN relaxation, 2 runs (24 atoms): 19 min (60 k-points, 3 steps) and 22 min (16 k-points, 7 steps) on 16 vCPUs.", "VASP, r²SCAN single point with band energies (24 atoms, 36 k-points, bands at 163 k-points): 36 min on 16 vCPUs (AMD EPYC).", "Together these used 22 vCPU-hours."]}}